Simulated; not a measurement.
{"formula": "BiVO4", "space_group": "I4_1/a", "property": "relaxed structure and ground state", "method": {"name": "PBE", "program": "VASP 6.6.1", "in_general": "The crystal is relaxed with density functional theory in VASP, a plane-wave PAW code, using PBE, a GGA functional, with spin. DFT starts from a learned potential's guess (PET-MAD or PET-OMat) where that lies near the starting structure, and from the starting structure too where the guess goes far. A few collinear magnetic orders are tried wherever a moment survives, and the relaxation keeps the starting symmetry unless such an order lowers it. All this is at 0 K, for perfectly ordered crystals, without zero-point energy, spin–orbit coupling, a Hubbard U or long-range dispersion forces. VASP gives the energies, forces and stresses, and our own optimiser moves the atoms and the cell, with the stress corrected for the finite cutoff.", "caveats": ["Spin–orbit coupling, which is left out, may narrow this gap. In our tests on 266 insulators with bismuth, pooled over methods from PBE and r²SCAN to hybrids and G₀W₀, it took 0.45 eV off the gap in the median, and up to 1.7."]}, "structure": {"origin_choice": 2, "cell": {"a": 5.167, "c": 11.778}, "sites": [["Bi", "4a", 0, 0.25, 0.125], ["V", "4b", 0, 0.25, 0.625], ["O", "16f", 0.1384, -0.0009, 0.2969]], "relaxed_in": "PBE", "starting_structure": "a calculated one from the Materials Project", "before_relaxation": {"space_group": "I4_1/a", "origin_choice": 2, "cell": {"a": 5.122, "c": 11.592}, "sites": [["Bi", "4a", 0, 0.25, 0.125], ["V", "4b", 0, 0.25, 0.625], ["O", "16f", 0.141, 0, 0.2959]]}}, "values": {"volume_Å3_per_atom": 13.1, "density_g_per_cm3": 6.84, "formation_energy_eV_per_atom": -1.955, "band_gap_eV": 2.2, "least_direct_gap_eV": 2.25, "magnetic_order": "none"}, "measured": ["Measured at 295 K, in space group C2/c: a = 7.247 Å, b = 11.697 Å, c = 5.090 Å and β = 134.22° (Sleight et al., Materials Research Bulletin, 1979; COD 9013437). The relaxed volume is 1.7% larger. The relaxed crystal is more symmetric than the measured one: its cell's shape differs by strains of up to 1.1%, and its atoms are displaced by up to 0.10 Å."], "notes_on_the_results": {"notes": ["Relaxed BiVO₄: space group I4_1/a, 12 atoms in the primitive cell, 13.10 Å³ per atom, 6.84 g/cm³", "Neighbours: Bi has 8 O (4 at 2.45 and 4 at 2.51 Å) [BiO₈ triangular dodecahedron]. V has 4 O at 1.74 Å [VO₄ tetrahedron, angles 106 to 116°]. O has 1 V at 1.74 Å and 2 Bi at 2.45 and 2.51 Å. The shortest Bi–V distance is 3.65 Å, Bi–Bi 3.92 Å and V–V 3.92 Å.", "Formation energy: −1.955 eV per atom, from rhombohedral Bi (space group R-3m), bcc V (space group Im-3m) and O₂ molecules.", "Magnetism: no moments survive from a start with parallel spins.", "Band gap (PBE): 2.20 eV, indirect, from a point near k = (0.29, 0.38, 0) to a point near k = (0.09, 0.49, 0). At their nearest, the two edges' k-points lie 0.28 Å⁻¹ apart. The least direct gap is 2.25 eV, at a point near k = (0.11, 0.46, 0). Spin–orbit coupling, which is left out, may narrow this gap. In our tests on 266 insulators with bismuth, pooled over methods from PBE and r²SCAN to hybrids and G₀W₀, it took 0.45 eV off the gap in the median, and up to 1.7. Here k is in the reciprocal axes of the conventional cell."]}, "run_times": {"this_calculation": ["The learned potential PET-OMat, first guess at the structure, which DFT may not use (12 atoms): 10 s on 4 vCPUs (AMD EPYC).", "VASP, PBE single point, 2 runs (12 atoms): 29 s (32 k-points, spin-polarised, light settings) and 61 s (128 k-points) on 16 vCPUs (Intel Xeon).", "The learned potential PET-OMat, finite-difference Hessian to precondition DFT's relaxation (12 atoms): 12 s on 4 vCPUs (AMD EPYC).", "VASP, PBE relaxation (12 atoms, 32 k-points, 3 steps): 68 s on 16 vCPUs (AMD EPYC).", "VASP, PBE single point with band energies (12 atoms, 75 k-points, bands at 147 k-points): 4.4 min on 16 vCPUs (Intel Xeon).", "Together these used 1.9 vCPU-hours."]}}